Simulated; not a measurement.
{"formula": "NiFeGaO4", "space_group": "P4_122", "property": "refractive index and optical absorption", "method": {"name": "r²SCAN+U by independent particles, moved to HSE06's gap, without excitons, local fields, phonons or spin–orbit coupling", "program": "dft", "known_error": "We have no test on magnets, and in our tests on 54 other crystals with direct gaps over 1.2 eV, it missed the refractive index measured below the gap by 3% on average."}, "notes": ["In a magnet one shift for all transitions is crude, and those within an ion's own shell, which colour many such crystals, are missing. Its magnetic order, with its orbitals, has less symmetry than the given structure, and so adds to any difference between polarisations. Domains, or warmth, would average that part out.", "The onsets share the error of HSE06's gap. In our tests on 44 magnetic insulators of 3d metals, HSE06 missed the measured gap, mostly an edge of absorption, by 0.7 eV on average, and was usually too wide.", "The remaining notes are on the crystal's structure and ground state.", "In our tests on oxides, the gap in r²SCAN with a U missed measured ones by 0.5 eV on average, and was about as often too wide as too narrow.", "r²SCAN+U can choose the wrong magnetic order, or give one to a crystal that really has none."], "caution": "Some of these results are doubtful; see the notes after them.", "structure": {"cell": {"a": 5.891, "c": 8.324}, "sites": [["Ni", "4a", 0, 0.2459, 0], ["Fe", "4b", 0.5, 0.2397, 0], ["Ga", "4c", 0.2518, 0.2518, 0.375], ["O", "8d", 0.0078, 0.2546, 0.7519], ["O", "8d", 0.2558, 0.4896, 0.993]], "relaxed_in": "r²SCAN+U (U = 2.4 eV on Ni and 2.5 eV on Fe)", "starting_structure": "a guess, made by putting other elements into another crystal's structure, and relaxing or resizing it with learned potentials"}, "values": {"refractive_index_at_long_wavelengths": 2.06, "electronic_permittivity": 4.26, "refractive_index_at_589_nm": 2.13, "refractive_index_at_589_nm_by_polarisation": {"across c": 2.14, "along c": 2.12}, "birefringence_at_long_wavelengths": 0.016, "birefringence_at_589_nm": 0.022, "abbe_number": 20, "onset_of_direct_absorption_at_1_per_μm_eV": 3.34, "onset_above_band_gap_eV": 0.2, "onset_of_direct_absorption_at_10_per_μm_eV": 4.4, "direct_absorption_at_589_nm_per_μm": 0, "efficiency_of_an_ideal_solar_cell_0.5_μm_thick_by_direct_absorption_percent": 1.9}, "ground_state": {"method": "r²SCAN+U", "program": "dft", "energy_above_hull_meV_per_atom": 16, "magnetic_order": "antiferromagnetic"}, "notes_on_the_results": {"notes": ["Every transition is moved up by 1.02 eV, which makes the least direct gap 3.14 eV, as in HSE06. That is also its band gap.", "The transition across r²SCAN+U's least direct gap is forbidden or nearly so: its Kane energy 2|p|²/m is under 0.01 eV. The first transition at that point whose mean Kane energy is 1 eV or more lies 2.22 eV higher.", "Some polarisation reaches 1 per μm at 3.31 eV, and at 3.53 eV all of them do, a spread of 0.22 eV. By axis, it is first reached at 3.36 eV across c and 3.32 eV along c. In between, the strongest absorption falls back to 1.2 per μm, at 3.46 eV.", "Up to 10 eV, the mean ε₂, smoothed, has peaks of 2.6 at 4.8 eV, 4.5 at 5.6 eV, 4.5 at 6.6 eV and 4.0 at 7.5 eV.", "Sunlight (AM1.5G) offers 1.2 mA/cm² above the band gap of 3.14 eV, of which a film 500 nm thick on a mirror, with no reflection at its front, absorbs 0.7. With only the radiative loss of a perfect absorber with that gap, a film's efficiency would be 1.9%.", "The order of its spins splits polarisations that the given structure makes alike, so the spread of the onsets is unsure, and the birefringence may owe something to that order."]}, "run_times": {"this_property": ["HSE06 single point with band energies (56 atoms, 8 k-points, bands at 4 k-points, spin-polarised): 1.9 min on 32 vCPUs (AMD EPYC).", "r²SCAN+U single point with independent-particle optics, 2 runs (56 atoms, 96 k-points, spin-polarised): 4.4 min (1 k-point for the optics, 153 empty bands) and 2.1 h (218 empty bands) on 16 vCPUs (AMD EPYC).", "Together these used 36 vCPU-hours."]}}